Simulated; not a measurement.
{"formula": "C6H12BNO6", "space_group": "C222_1", "property": "Bader charges", "method": {"name": "r²SCAN+rVV10, with Bader's analysis of the density", "program": "our DFT code", "known_error": "In our tests on over 100 crystals, our DFT code's and VASP's mean charges of an element differed by 0.01 e in the median, and by about 0.3 e at most, in perchlorates, where our DFT code's match a calculation with all the electrons."}, "notes": ["Sites are numbered by element in the order of the structure's list, and are given only where an element's atoms differ by 0.05 e or more.", "A Bader charge is not an oxidation state: in a salt it's usually smaller, and in an alloy it also counts how the atoms share the space.", "Our own script averages the atoms' charges, and gives any maximum of the density on a bond between two like atoms of a non-metal or metalloid to those atoms.", "The remaining notes are on the crystal's structure and ground state.", "In a crystal of molecules, the gap in r²SCAN+rVV10 was typically 35 to 45% narrower than by G₀W₀ in our tests."], "values": {"mean_charges_e": {"C": 0.72, "H": 0.2, "B": 2.42, "O": -1.33, "N": -1.16}, "charges_of_unlike_sites_e": {"C1": -0.03, "C2": 0.52, "C3": 1.68, "H1": 0.51, "H2": 0.03, "H3": 0.03, "H4": 0.5, "H5": 0.05, "H6": 0.06, "O1": -1.36, "O2": -1.35, "O3": -1.27}, "mean_basin_volumes_Å3": {"C": 7.0, "H": 5.4, "B": 1.2, "O": 16.1, "N": 15.3}}, "structure": {"cell": {"a": 9.463, "b": 11.623, "c": 8.174}, "sites": [["C", "8c", 0.1493, 0.1555, 0.1101], ["C", "8c", 0.1756, 0.2167, 0.9487], ["C", "8c", 0.2216, 0.1326, 0.8171], ["H", "8c", 0.01, 0.43, 0.974], ["H", "8c", 0.072, 0.0864, 0.095], ["H", "8c", 0.1067, 0.2169, 0.1977], ["H", "8c", 0.1306, 0.4801, 0.1023], ["H", "8c", 0.2473, 0.1191, 0.1577], ["H", "8c", 0.2423, 0.2177, 0.4641], ["B", "4b", 0, 0.7992, 0.25], ["O", "8c", 0.0504, 0.2673, 0.8855], ["O", "8c", 0.1225, 0.1227, 0.7061], ["O", "8c", 0.1663, 0.4195, 0.3125], ["N", "4a", 0.5715, 0, 0]], "relaxed_in": "r²SCAN+rVV10", "starting_structure": "a measured one from the Crystallography Open Database"}, "ground_state": {"method": "r²SCAN+rVV10", "program": "our DFT code", "energy_above_hull_meV_per_atom": 119, "magnetic_order": "none"}, "notes_on_the_results": {"notes": ["The basins leave out 2% of the cell, where the density is under 0.001 electrons per bohr³.", "The remaining notes are on the crystal's structure and ground state.", "Its volume ends 6% smaller than in the measured structure from which it began. The calculation leaves out thermal and zero-point expansion."]}, "run_times": {"this_property": ["Our DFT code, r²SCAN+rVV10 single point with Bader charges (52 atoms, 96 k-points): 48 s on 16 vCPUs (Intel Xeon)."]}}